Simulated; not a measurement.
{"subject": "Diffusion of one Na adatom on Ru(0001)", "series": ["Adatoms on Ru(0001), in which the adatom changes", "Na adatoms on metals' close-packed faces, in which the substrate's metal changes"], "substrate": "The cell has Ru₆₄ and one adatom, in 10.79 × 10.79 Å at 60°, and is 21.9 Å high. It was cut from the hcp crystal (a = 2.697 Å in r²SCAN+rVV10, and r²SCAN+rVV10's c/a of 1.577), with close-packed rows along x, and its lowest 32 atoms are held. The clean slab was relaxed in each semilocal method, also from one random shake, which found nothing lower by over 0.02 eV. No other reconstruction was tried, whatever the real face does.", "method": {"r²SCAN+rVV10": "Plane-wave PAW in the DFT code, with a cutoff of 450 eV (the middle of a smooth one), 3 × 3 k-points centred on Γ, Gaussian smearing of 0.15 eV extrapolated to zero, and a dipole correction. Sites and saddles were run without spin, unless a test of each found a lower magnetic state. Each site and saddle is converged to 0.03 eV/Å on DFT's own forces, and each saddle's DFT curvature along its path is negative or nearly zero, unless a doubt says otherwise. Forces had an SCF tolerance of 1e-6 eV an atom, which is looser than the default. Each energy had the default, and the program's search for lower electronic states.", "PBEsol": "Converged in the same way at its own lattice constant (-0.2%), with a cutoff of 420 eV. Its points began at r²SCAN+rVV10's, and it had no search of its own for other sites or paths.", "RPBE": "Converged in the same way at its own lattice constant (+1.4%), with a cutoff of 420 eV. Its points began at r²SCAN+rVV10's, and it had no search of its own for other sites or paths.", "search": "The learned potential PET-MAD-S v1.6.0, corrected to this case's 18 r²SCAN+rVV10 points, proposed the structures. From 6 unlike places it found 2 sites and traced 1 path between sites, and 6 exchanges with one surface atom, of which DFT followed the lowest if it came within about 0.6 eV of the hops. Every energy here is DFT's, but which sites a saddle joins, and the stability of each point in other directions, rest on that corrected potential. An exchange that DFT didn't follow can still end far below the adatom's lowest site.", "left_out": "The energies have no zero-point or thermal part, and no spin–orbit coupling. The cell is neutral, and the surface has no defects but those named."}, "known_errors": ["Against 87 measured barriers on flat faces, mostly of metals, r²SCAN+rVV10's median error is 26% (0.08 eV), more often too high than too low, which misses our mark of 20%. Between cases that share an adatom or a substrate and differ by over 0.1 eV, it has the right order in 169 of 186 pairs, with a mean error of 47% of the mean difference. The measurements have errors too, and those of different laboratories sometimes differ severalfold. On the 67 that all three have, the median errors are 25% in r²SCAN+rVV10, 26% in PBEsol and 19% in RPBE.", "Against 26 measured adsorption energies of metal atoms, nearly all on metals, r²SCAN+rVV10's median error is 26% (0.53 eV; always guessing the measured median gives 15%), and it binds too strongly in 21. That misses our mark of 10%.", "A harder search from other starts, begun on another potential, was made for 24 random cases of this sort. It changed none of 31 barriers by over 0.03 eV, and 2 more had a value in only one of the searches. Rearranged structures are only met by chance, and it met one over 0.1 eV below the usual search's lowest in 1 of those cases. In one its lowest site was 1.6 eV (20%) higher.", "In 15 random cases on flat metals, two more layers with a finer k-mesh and more vacuum changed barriers by a mean of 0.01 eV (2% of their mean size) and at most 0.03 eV, and adsorption energies by a mean of 0.04 eV (1% or less of their mean size) and at most 0.14 eV. In 1 case the larger cell gave no barrier. In one more the two cells' lowest sites were unlike structures, 2.8 eV apart.", "In 11 random cases on flat metals, a wider cell changed barriers by a mean of 0.01 eV (3% of their mean size) and at most 0.07 eV, and adsorption energies by a mean of 0.04 eV (1% of their mean size) and at most 0.11 eV. In one more the two cells' lowest sites were unlike structures, 1.1 eV apart."], "meanings": "An adsorption energy is from the clean slab and the free atom, and is negative where the atom binds. A barrier for hopping is the highest saddle on the lowest route that was found from the adatom's lowest site to a copy of it, less that site's energy. A structure counts as rearranged, and not as a site, if an atom of the slab has left its place, or if the adatom lies over 2 Å below where it would touch the slab from above (by covalent radii).", "doubts": ["Some of these results are doubtful; see the notes after them."], "energies_eV": {"barrier for hopping, in the easiest direction": {"r²SCAN+rVV10": 0.009, "PBEsol": 0.011, "RPBE": 0.01}, "adsorption energy": {"r²SCAN+rVV10": -2.574, "PBEsol": -2.523, "RPBE": -2.104}}, "agreement_between_methods": ["The barrier for hopping spans 0.002 eV among these 3 methods, or 20% of their mean size.", "The adsorption energy spans 0.470 eV among these 3 methods, or 20% of their mean size.", "They agree on the sign of each energy that more than one of them gives."], "rates_per_second": {"about": "At 25, 100, 250 and 400 °C, for crossing one copy of that saddle from the site that its barrier counts from, by transition-state theory with no tunnelling or recrossing. Every method takes r²SCAN+rVV10's prefactors, which treat the adatom alone, on a held slab, as a quantum harmonic oscillator. The prefactors haven't been checked against measurements, and an error of 0.1 eV in a barrier changes a rate 49-fold at 25 °C and 5.6-fold at 400 °C.", "hopping, in the easiest direction": {"prefactor": "8.6e11, 8.6e11, 8.6e11, 8.6e11 (from vibrations of 1.1, 1.3 and 5.3 THz at the site, and 1.6 and 5.3 THz across the saddle)", "note": "The barrier is under 3 kT from 25 °C in r²SCAN+rVV10, PBEsol and RPBE. The motion is then no longer by separate hops, and the rate is only a scale.", "r²SCAN+rVV10": "6.0e11, 6.5e11, 7.0e11, 7.3e11", "PBEsol": "5.6e11, 6.1e11, 6.7e11, 7.1e11", "RPBE": "5.8e11, 6.3e11, 6.9e11, 7.2e11", "fastest_over_slowest": "1.1, 1.1, 1, 1"}}, "routes_in_r²SCAN+rVV10": {"barrier for hopping, in the easiest direction": "Routes of this height span the whole plane. On the corrected potential one of them has 2 moves, of 1.7 and 1.3 Å, and advances by (-2.7, 0.0) Å."}, "sites_and_saddles_in_r²SCAN+rVV10": {"lowest site": {"place": "an hcp hollow (above an atom of the second layer)", "nearest_neighbours_A": "2 Ru at 3.05, 1 Ru at 3.10", "height_over_the_clean_slab's_outermost_atom_A": 2.63, "most_displaced_atom_of_the_slab": "Ru, by 0.01 Å", "adatom's_Bader_charge_e": 0.83, "adatom's_Hirshfeld_moment_muB": 0.0, "change_in_the_work_function_eV": -1.38, "atoms_around_the_adatom_A": "Na 0.00 0.00 0.00; Ru 1.36 -0.70 -2.64; Ru -1.36 -0.70 -2.64; Ru 0.00 1.64 -2.63; Ru 0.00 -3.03 -2.62; Ru 2.69 1.63 -2.62; Ru -2.69 1.63 -2.62"}, "saddle of the hop": {"energy_over_the_lowest_site_eV": 0.009, "place": "a bridge", "nearest_neighbours_A": "1 Ru at 2.98, 1 Ru at 2.99, 1 Ru at 3.51, 1 Ru at 3.52", "height_over_the_clean_slab's_outermost_atom_A": 2.64, "most_displaced_atom_of_the_slab": "Ru, by 0.02 Å", "adatom's_Bader_charge_e": 0.83, "adatom's_Hirshfeld_moment_muB": 0.0, "change_in_the_work_function_eV": -1.39, "adatom's_rough_share_of_the_motion_along_the_path": 1.0, "atoms_around_the_adatom_A": "Na 0.00 0.00 0.00; Ru -0.67 1.17 -2.66; Ru 0.69 -1.19 -2.65; Ru -2.00 -1.17 -2.64; Ru 2.03 1.15 -2.64; Ru -3.35 1.16 -2.64; Ru 0.69 3.48 -2.64; Ru -0.66 -3.51 -2.64; Ru 3.38 -1.17 -2.64"}, "other site 1": {"energy_over_the_lowest_site_eV": 0.004, "place": "0.4 Å from an fcc hollow (above no atom of the second layer)", "nearest_neighbours_A": "2 Ru at 3.01, 1 Ru at 3.25", "height_over_the_clean_slab's_outermost_atom_A": 2.63, "most_displaced_atom_of_the_slab": "Ru, by 0.02 Å", "adatom's_Bader_charge_e": 0.83, "adatom's_Hirshfeld_moment_muB": 0.0, "change_in_the_work_function_eV": -1.38, "atoms_around_the_adatom_A": "Na 0.00 0.00 0.00; Ru -1.06 0.96 -2.64; Ru 0.31 -1.40 -2.64; Ru 1.66 0.95 -2.63; Ru -2.38 -1.38 -2.63; Ru 0.30 3.28 -2.63; Ru 2.99 -1.38 -2.63"}}, "clean_surface": {"work_function_eV": {"r²SCAN+rVV10": 5.15, "PBEsol": 5.18, "RPBE": 4.85}, "top_layer's_d_band_centre_from_the_Fermi_level_eV": {"r²SCAN+rVV10": {"Ru": -1.57}}}, "free_atom": {"moment_muB": {"r²SCAN+rVV10": 1.0, "PBEsol": 1.0, "RPBE": 1.0}}, "notes_on_the_results": {"doubts": ["For the lowest site, saddle of the hop and other site 1, the program warned in r²SCAN+rVV10 that it couldn't rule out a lower magnetic state."]}, "run_times": ["r²SCAN+rVV10 relaxation of a bulk metal in the DFT code (2 atoms): 12 s on 8 vCPUs (AMD EPYC).", "r²SCAN+rVV10 relaxation of a clean slab (64 atoms): 898 s on 16 vCPUs (AMD EPYC).", "search for sites and paths on the learned potential PET-MAD-S v1.6.0 (65 atoms): 196 s on 8 vCPUs (Intel Xeon).", "r²SCAN+rVV10 single points that steer the search in the DFT code, 2 runs (65 atoms): 13 to 15 s each on one H100.", "search for sites and paths on the learned potential PET-MAD-S v1.6.0, corrected to the DFT points so far, 3 runs (65 atoms): 60 to 247 s each on 8 vCPUs (Intel Xeon).", "r²SCAN+rVV10 points that settle a minimum, and its search for lower states, in the DFT code, 2 runs (65 atoms): 73 to 107 s each on one H100.", "r²SCAN+rVV10 points that settle a saddle, and its search for lower states, in the DFT code, 2 runs (65 atoms): 99 to 123 s each on one H100.", "r²SCAN+rVV10 single point of a clean slab, with the search for lower states, in the DFT code (64 atoms): 752 s on 16 vCPUs (AMD EPYC).", "r²SCAN+rVV10 states of a free atom in the DFT code (1 atoms): 26 s on 8 vCPUs (AMD EPYC).", "r²SCAN+rVV10 single points for the adatom's vibrations in the DFT code, 2 runs (65 atoms): 18 to 29 s each on one H100.", "PBEsol relaxation of a bulk metal in the DFT code (2 atoms): 8 s on 8 vCPUs (AMD EPYC).", "PBEsol relaxation of a clean slab, 2 runs (64 atoms): 13 to 207 s each on 16 vCPUs (AMD EPYC).", "PBEsol single point of a clean slab, with the search for lower states, in the DFT code (64 atoms): 151 s on 16 vCPUs (AMD EPYC).", "PBEsol states of a free atom in the DFT code (1 atoms): 9 s on 8 vCPUs (AMD EPYC).", "PBEsol points that settle a saddle, and its search for lower states, in the DFT code (65 atoms): 26 s on one H100.", "PBEsol points that settle a minimum, and its search for lower states, in the DFT code, 2 runs (65 atoms): 24 to 58 s each on one H100.", "RPBE relaxation of a bulk metal in the DFT code (2 atoms): 8 s on 8 vCPUs (AMD EPYC).", "RPBE relaxation of a clean slab, 2 runs (64 atoms): 14 to 187 s each on 16 vCPUs (AMD EPYC).", "RPBE single point of a clean slab, with the search for lower states, in the DFT code (64 atoms): 196 s on 16 vCPUs (AMD EPYC).", "RPBE states of a free atom in the DFT code (1 atoms): 10 s on 8 vCPUs (AMD EPYC).", "RPBE points that settle a saddle, and its search for lower states, in the DFT code (65 atoms): 47 s on one H100.", "RPBE points that settle a minimum, and its search for lower states, in the DFT code, 2 runs (65 atoms): 25 to 26 s each on one H100."]}